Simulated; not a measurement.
{"formula": "AlP", "space_group": "F-43m", "property": "an insulator's onset of absorption, refractive index and limiting solar efficiency", "method": {"name": "an absorption spectrum, starting from the crystal as relaxed in r²SCAN", "program": "dft", "settings": {"gap": "own", "wavelength": 589, "thickness": 500}, "run_in": "r²SCAN", "by_quantity": ["optical gap: r²SCAN with independent particles and r²SCAN's gap, where absorption reaches 1 per μm; by direct transitions alone, 2.04 eV above the indirect gap", "birefringence: r²SCAN with independent particles and r²SCAN's gap, at 589 nm; in size", "birefringence: r²SCAN with independent particles and r²SCAN's gap, at long wavelengths; in size", "electronic permittivity: r²SCAN with independent particles and r²SCAN's gap", "refractive index: r²SCAN with independent particles and r²SCAN's gap, at 589 nm", "refractive index: r²SCAN with independent particles and r²SCAN's gap, at long wavelengths"], "in_general": "Direct transitions are summed as independent particles, usually on r²SCAN's bands, and all are moved by one shift, to the chosen method's least direct gap. Excitons, local fields, phonons and spin–orbit coupling are left out. Abbe numbers are typically a quarter too high, and absorption near the edge is often only half the measured. The DFT code gives the shifted dielectric function and the gap's transitions, from few k-points, since it interpolates by k·p theory. Our own scripts work out the absorption, indices, Kane energy and a film's limiting efficiency under NREL's ASTM G173 spectrum."}, "values": {"photon_energy_at_which_absorption_reaches_1_per_μm_in_eV": "3.97 (by direct transitions alone, 2.04 eV above the indirect gap)", "height_of_the_onset_of_absorption_above_the_band_gap_in_eV": 2.04, "Kane_energy_of_the_transition_across_the_least_direct_gap_in_eV": 16.56, "spread_of_the_onset_of_absorption_between_polarisations_in_eV": 0, "absorption_coefficient_at_589_nm_in_per_μm": 0, "limiting_solar_efficiency_of_a_film_500_nm_thick_in_%": 0.0, "refractive_index_at_589_nm": 2.98, "refractive_index_at_589_nm_if_that_lies_below_the_direct_gap": 2.98, "long-wave_refractive_index_by_independent_particles": 2.76, "electronic_permittivity_by_independent_particles": 7.64, "birefringence_at_589_nm": 0, "birefringence_at_589_nm_if_that_lies_below_the_direct_gap": 0, "long-wave_birefringence_by_independent_particles": 0, "Abbe_number": null}, "structure": {"cell": {"a": 5.479}, "sites": [["Al", "4a", 0, 0, 0], ["P", "4c", 0.25, 0.25, 0.25]], "relaxed_in": "r²SCAN", "starting_structure": "a measured one from the Crystallography Open Database"}, "notes_on_the_results": {"notes": ["Optical spectrum by independent particles, in the DFT code with r²SCAN, without excitons, local fields, phonons or spin–orbit coupling. The least direct gap is the same as in r²SCAN, 3.90 eV. The band gap in r²SCAN is 1.93 eV, and without phonons nothing is absorbed between the two.", "The transition across r²SCAN's least direct gap, at Γ, is allowed: its Kane energy 2|p|²/m is 16.56 eV, as a mean over polarisations. That is summed over the 3 transitions within about 0.03 eV of the lowest.", "Averaged over polarisations, absorption reaches 1 per μm (10⁴ cm⁻¹) at 3.97 eV, which is 2.04 eV above the band gap of 1.93 eV, and 10 per μm at 4.09 eV. At 589 nm (2.10 eV) there is none.", "Up to 11 eV, the mean ε₂ has peaks of 34 at 5.0 eV and 17 at 6.0 eV.", "With the ions held, the mean permittivity is 7.64 in the static limit, for a long-wave index of 2.76. At 589 nm the refractive index is 2.98. The index rises by 0.1749 from 656 to 486 nm, for an Abbe number of 11.3, which doesn't count, since with phonons the crystal would absorb some of that light across its indirect gap.", "Sunlight (AM1.5G) offers 16.3 mA/cm² above the band gap of 1.93 eV, of which a film 500 nm thick on a mirror, with no reflection at its front, absorbs 0.0 by direct transitions. With only the radiative loss of a perfect absorber with that gap, the film's efficiency would be 0.0%."]}, "run_times": {"this_calculation": ["r²SCAN single point with independent-particle optics, 2 runs (2 atoms, 7×7×7 k-mesh): 1 s (1 k-point for the optics, 6 empty bands) and 2 s (9 empty bands) on 4 vCPUs (Intel Xeon)."]}}